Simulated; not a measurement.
{"formula": "C16H13NO4", "space_group": "P-1", "property": "effective masses", "method": {"name": "r²SCAN+rVV10 without spin–orbit coupling or phonons, as the bare bands' conductivity masses, averaged over each edge's carriers at 300 K", "program": "The DFT code and BoltzTraP2 26.3.1"}, "notes": ["A carrier's mass is the harmonic mean over directions.", "The distance to the next band is the least at one k-point, among the states within 0.1 eV of the edge.", "A density-of-states mass gives the effective density of states at 300 K, and can lie under the conductivity mass where a band isn't parabolic.", "Values are capped at 50 mₑ. A heavier mass is only rough, and the interpolation's noise can make it far too light.", "Coordinates of k are in the reciprocal axes of the conventional cell."], "caution": "The crystal's structure or ground state is in some doubt; see the notes after the results.", "values": {"electron_mass_mₑ": 24, "electron_masses_by_direction_mₑ": {"at 13° from a": 12, "at 14° from [111]": 42, "at 14° from [01−1]": "over 50"}, "electron_density_of_states_mass_mₑ": 10, "effective_density_of_conduction_states_at_300_K_per_cm3": 8e+20, "conduction_bottom_at": "zone-boundary point k = (0, 0.5, 0)", "distance_to_the_next_conduction_band_eV": 0.0, "hole_mass_mₑ": 8.1, "hole_masses_by_direction_mₑ": {"at 11° from [1−1−1]": 3.4, "at 15° from [01−1]": 19, "at 25° from [101]": 48}, "hole_density_of_states_mass_mₑ": 8.9, "effective_density_of_valence_states_at_300_K_per_cm3": 6.7e+20, "valence_top_at": "zone-boundary point k = (0, 0.5, −0.5)", "distance_to_the_next_valence_band_eV": 0.05}, "structure": {"cell": {"a": 8.189, "b": 8.58, "c": 9.185, "alpha": 95.38, "beta": 98.32, "gamma": 101.57}, "sites": [["C", "2i", 0.0219, 0.4452, 0.294], ["C", "2i", 0.0245, 0.5996, 0.2529], ["C", "2i", 0.0765, 0.3019, 0.6807], ["C", "2i", 0.1204, 0.3474, 0.2378], ["C", "2i", 0.12, 0.168, 0.7256], ["C", "2i", 0.1311, 0.6532, 0.153], ["C", "2i", 0.1843, 0.059, 0.6223], ["C", "2i", 0.1858, 0.0227, 0.9257], ["C", "2i", 0.2241, 0.3999, 0.1371], ["C", "2i", 0.2263, 0.5526, 0.0978], ["C", "2i", 0.3082, 0.1248, 0.5301], ["C", "2i", 0.3143, 0.032, 0.3981], ["C", "2i", 0.426, 0.2697, 0.5757], ["C", "2i", 0.4331, 0.0852, 0.3108], ["C", "2i", 0.4495, 0.7704, 0.6432], ["C", "2i", 0.4518, 0.6797, 0.5103], ["H", "2i", 0.0598, 0.5995, 0.629], ["H", "2i", 0.1157, 0.23, 0.2735], ["H", "2i", 0.1174, 0.336, 0.579], ["H", "2i", 0.1386, 0.7704, 0.1176], ["H", "2i", 0.1644, 1.0315, 0.0401], ["H", "2i", 0.1546, 0.8979, 0.8761], ["H", "2i", 0.2249, 0.918, 0.3675], ["H", "2i", 0.3037, 0.3276, 0.0925], ["H", "2i", 0.318, 0.0753, 0.9223], ["H", "2i", 0.3589, 0.5688, 0.4732], ["H", "2i", 0.3561, 0.73, 0.7114], ["H", "2i", 0.4239, 0.3409, 0.6792], ["H", "2i", 0.4371, 0.0135, 0.2081], ["O", "2i", 0.0764, 0.1127, 0.8507], ["O", "2i", 0.1278, 0.9142, 0.6148], ["O", "2i", 0.3652, 0.5108, 0.9016], ["O", "2i", 0.3851, 0.7561, -0.0032], ["N", "2i", 0.3333, 0.6104, 0.9915]], "relaxed_in": "r²SCAN+rVV10", "starting_structure": "a measured one from the Crystallography Open Database"}, "ground_state": {"method": "r²SCAN+rVV10", "program": "dft", "energy_above_hull_meV_per_atom": 333, "magnetic_order": "none"}, "notes_on_the_results": {"notes": ["Electrons, whose edge lies at the zone-boundary point k = (0, 0.5, 0): 11.6 mₑ at 13° from a, 41.9 at 14° from [111] and 62 at 14° from [01−1], with a harmonic mean of 23.7. Their density-of-states mass, with all bands and valleys, is 10.1 mₑ. At the edge's own wavevector, the next band lies 0.11 eV higher. Among the states within 0.1 eV of the edge, that vertical distance falls to zero.", "The remaining notes are on the crystal's structure and ground state.", "Its volume ends 8% smaller than in the measured structure from which it began. The calculation leaves out thermal and zero-point expansion.", "In our tests on crystals of molecules, so narrow a gap in r²SCAN+rVV10 was typically 25 to 40% narrower than HSE06's, which may itself be too narrow."], "on_the_method": {"known_error": "We have no test on crystals of molecules or on bands as narrow as its electrons' and holes', whose masses depend strongly on the functional, and whose real carriers often hop as small polarons."}}, "run_times": {"this_property": ["r²SCAN+rVV10 single point with band energies, 5 runs (68 atoms, 18 k-points): from 14 s (bands at 7 k-points) to 80 s (bands at 320 k-points) on 16 vCPUs, summing to 3.9 min.", "BoltzTraP2, band interpolation and Boltzmann transport (68 atoms, 4 bands, 317 irreducible k-points): 4 s on 4 vCPUs (AMD EPYC).", "Together these used 62 vCPU-minutes."]}}